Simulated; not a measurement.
{"formula": "PbTiO3", "space_group": "C2/c", "property": "point defect", "of": {"defect": "Pb vacancy"}, "method": {"name": "HSE06 supercell at one k-point, with the atoms held where r²SCAN left them after a search in PBEsol, and corrected for its size", "program": "VASP 6.6.1, with our DFT code for the band gap and the permittivities, and pydefect 0.10.1 for the correction"}, "notes": ["Charges from +2 to −2 were calculated, in a supercell of 60 atoms whose images lie 9.5 Å apart. There, at one mean-value k-point, away from Γ, VASP relaxed 39 defect structures with PBEsol, and then, with r²SCAN, the best at each charge that the defect held. A relaxation stops, often at its first step in the second functional, once it is predicted to gain under 4 meV more in the first or 8 meV in the second, and that gain is counted. One that runs out of steps may have up to 50 meV left. The size correction (after Kumagai and Oba) uses a static permittivity of 22 to 56 by axis.", "At a charge of 0 or above, the vacancy's holes can bond the anions around it in many ways. So further starting structures brought those anions together, or moved one towards the empty site. The most promising new structures, if any, were also relaxed in r²SCAN, and count where it finds them clearly lower. A still lower one isn't ruled out.", "Each charge's spin was chosen at a k-point that splits degenerate levels, and in PBEsol unless another came close there, so a higher one may be the true one. Only the nearest neighbours are listed, so longer bonds may be left out.", "In such a compound of Pb and Ti, HSE06's gap may be too wide as well as too narrow, and the levels' depths err with it.", "The remaining notes are on the crystal's structure and ground state.", "In a wide-gap oxide of Ti, V, Nb, Ta, Mo or W, the gap in r²SCAN is typically 0 to 15% below the measured edge of absorption, by our tests."], "caution": "Some of these results are doubtful; see the notes after them.", "values": {"host_band_gap_eV": 3.85, "stable_charges": [2, -2], "further_charges_may_be_stable": true, "transition_levels": [{"charges": "+2/-2", "above_valence_band_eV": 1.09, "below_conduction_band_eV": 2.76}]}, "structure": {"cell": {"a": 10.282, "b": 11.968, "c": 5.163, "beta": 88.39}, "sites": [["Pb", "8f", 0.1973, 0.1523, 0.2499], ["Ti", "4e", 0, 0.4304, 0.25], ["Ti", "4e", 0, 0.6977, 0.25], ["O", "8f", 0.0962, 0.4388, 0.9158], ["O", "8f", 0.102, 0.323, 0.4198], ["O", "8f", 0.1381, 0.2159, 0.8516]], "relaxed_in": "r²SCAN", "starting_structure": "a calculated one from the Alexandria database"}, "ground_state": {"method": "r²SCAN", "program": "our DFT code", "energy_above_hull_meV_per_atom": 44, "magnetic_order": "none"}, "notes_on_the_results": {"notes": ["VASP then ran HSE06 on six of the defect's structures and on the perfect cell, with the atoms held. Those are the states that were stable in r²SCAN or might become so, and the hybrid hasn't tested any other charge. The valence-band top is the perfect cell's highest level, moved by r²SCAN's step from its k-point to the true top, and the gap of 3.9 eV is HSE06's by our DFT code. These values leave out spin–orbit coupling, which narrows the ground state's gap by 0.09 eV.", "As the Fermi level rises through the gap, the defect's charge goes from +2 to −2. (+2/−2) lies 1.09 eV above the valence-band top and 2.76 eV below the conduction-band bottom. It takes more than one electron at once (negative U), and there the charge +1 lies 0.47 eV higher, 0 lies 0.28 eV higher and −1 lies 0.46 eV higher.", "Counting from the valence-band top, the study from r²SCAN's energies, in the same gap, has (+2/−2) at 0.91 eV.", "At a charge of −2, its 5 nearest O (at first 2.29 to 2.73 Å away) move by up to 0.5 Å outwards. At a charge of +2, with two unpaired electrons and 99% of the atoms' spin on two O, one O atom nearby moves 3.1 Å, into the empty site, and then has 1 O at 1.23 Å, while one other O atom moves 1.9 Å.", "At a charge of +2, HSE06 leaves a force of 1.3 eV/Å, net of any in the perfect cell, on an atom, so that state might gain up to some tenths of an eV by relaxing.", "The study in r²SCAN has these doubts, which the hybrid hasn't tested. With the Fermi level at the valence-band top, Ti on Pb's site and a distant vacancy of Ti together cost 1.2 eV less, so there this vacancy may turn into such a pair.", "The remaining notes are on the crystal's structure and ground state.", "The crystal's relaxation moved far from the starting structure.", "The crystal lies 44 meV per atom above another structure of this formula, a measured one (COD 2107521) in space group P4mm."], "on_the_method": {"known_error": "This sort of defect wasn't checked systematically, but donors' levels deeper than 0.1 eV were 0.3 eV from measured ones on average, and anion vacancies' 0.5 eV."}}, "run_times": {"this_property": ["Our DFT code, r²SCAN single point (20 atoms, 30 k-points): 6 s on 4 vCPUs (AMD EPYC).", "Our DFT code, HSE06 single point with band energies (20 atoms, 16 k-points, bands at 3 k-points): 80 s on 16 vCPUs (Intel Xeon).", "Our DFT code, r²SCAN single point with band energies (20 atoms, 54 k-points, bands at 4 k-points): 16 s on 4 vCPUs (Intel Xeon).", "Our DFT code, r²SCAN DFPT Γ-point phonons, permittivity and Born charges with their ground state (20 atoms, 30 k-points, further k-points of its own for the field's response): 29 s on 16 vCPUs (AMD EPYC).", "pydefect, finite-size charge corrections, 43 runs: 2 to 8 s each on 4 vCPUs, summing to 1.7 min.", "Its runs, timed or not, include those on the perfect crystal, and the semilocal search for the defect's structures."]}}